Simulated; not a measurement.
{"formula": "Ba2ZnBiP", "space_group": "P2_1/m", "property": "band gap under pressure", "method": {"name": "r²SCAN+rVV10, from cells of slightly less and more volume with the shape and atoms relaxed, at 0 K", "program": "dft", "known_error": "In our tests of r²SCAN on nine mostly stiff crystals without moments, the gap's dE/d ln V was on average 1.0 eV from the measured one and its dE/dP 7 meV per GPa, though a soft crystal's error per GPa can be many times that."}, "notes": ["The slopes leave out spin–orbit coupling, which can change them.", "The remaining notes are on the crystal's structure and ground state.", "Without spin–orbit coupling, the gap in r²SCAN+rVV10 of a compound of Pb, Bi or Po can be far wider than the real one, as it is in PbTe and Bi₂Te₃.", "With spin–orbit coupling a gap in r²SCAN+rVV10 is usually too narrow, so it needn't be nearer the real one than the gap without."], "structure": {"cell": {"a": 7.794, "b": 4.65, "c": 9.96, "beta": 106.88}, "sites": [["Ba", "2e", 0.1984, 0.25, 0.3939], ["Ba", "2e", 0.2322, 0.25, 0.9691], ["Zn", "2e", 0.5236, 0.25, 0.7413], ["Bi", "2e", 0.6783, 0.25, 0.3029], ["P", "2e", 0.8261, 0.25, 0.8261]], "relaxed_in": "r²SCAN+rVV10", "starting_structure": "a calculated one from the Alexandria database"}, "values": {"gap_slope_with_pressure_meV_per_GPa": -37.1, "gap_slope_with_log_volume_eV": 1.16, "least_direct_gap_slope_with_log_volume_eV": 1.52, "hydrostatic_bulk_modulus_GPa": 31.1}, "ground_state": {"method": "r²SCAN+rVV10", "program": "dft", "energy_above_hull_meV_per_atom": 5, "band_gap_eV": 0.54, "band_gap_with_spin_orbit_eV": 0.39, "magnetic_order": "none"}, "notes_on_the_results": {"notes": ["With 2% less and more volume (steps of 0.02 in ln V), and the shape and atoms relaxed, the pressure changes by +0.65 and −0.60 GPa, which is a bulk modulus of 31.1 GPa. Each 1% of volume changes a by 0.49%, b by 0.19% and c by 0.39%, and the angles too.", "The r²SCAN+rVV10 gap changes by −23 meV when squeezed and by +23 meV when stretched, so dE/d ln V is 1.16 eV and dE/dP is −37.1 meV per GPa.", "The least direct gap changes by −31 meV when squeezed and by +29 meV when stretched, so its dE/d ln V is 1.52 eV and its dE/dP is −48.7 meV per GPa."]}, "run_times": {"this_property": ["r²SCAN+rVV10 relaxation in a fixed cell, 9 runs (10 atoms, 120 k-points): from 10 s (1 step) to 19 s (4 steps) on 16 vCPUs (AMD EPYC), summing to 2.2 min.", "r²SCAN+rVV10 single point with band energies, 3 runs (10 atoms): from 11 s to 12 s (both of those: 72 k-points, bands at 58 k-points) on 16 vCPUs (AMD EPYC), summing to 34 s.", "Together these used 45 vCPU-minutes."]}}